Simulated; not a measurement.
{"formula": "CaLaAuSn", "space_group": "F-43m", "property": "orbital make-up of the electronic states", "method": {"name": "r²SCAN, with Löwdin's projections of the states", "program": "our DFT code", "known_error": "In our tests on 61 crystals, our DFT code and VASP agreed within 0.05 eV on a centre and 1 point on a share nine times in ten, but another choice of orbitals often changes a share by 10 to 60% of itself, and typically moves a centre by 0.1 eV, or by 0.3 for an early metal's d and 0.7 for a metal's p."}, "notes": ["Our DFT code projects the states on free atoms' orbitals, made orthogonal by Löwdin's method, and our own script averages over energy, so counts and shares are approximate.", "A shell's centre is the mean energy of the middle 80% of its filled states, over all its element's atoms, and its marks are the means around their 10% and 90% points. Its count includes its share of the bonds, so a formally empty shell has one too.", "Energies are from the Fermi level, and states are counted down to −12 eV, or −17 for La 5d, Sn 5s and Sn 5p. A shell may have gaps between its marks, so its centre is a mean and needn't be a level. Weight in a distant band can pull a mark far out, and the centre too.", "Densities of states are of both spins, and are converged to about 5%, except beside narrow peaks and in dips. Those at the Fermi level are averaged over about 0.1 eV, so beside a steep edge they take in its tail.", "The rest of the states lies in shells that aren't named, such as most elements' outer s, or in no orbital, as between the atoms. Most metals' empty p shells aren't projected on, so their neighbours' counts and shares take in part of that weight.", "The empty d shell of Ca is projected on for the shares, and not for the counts.", "The d shells of Ca and La are wide enough to take in part of the neighbours' states, so their weight in the filled states and at the Fermi level can be too high.", "The f shell of La is empty in the free atom, so its count is mixed in from other states, and its weight in the filled states and at the Fermi level depends much on the projection.", "These states are calculated without spin–orbit coupling, which would split Au 5d and Sn 5p."], "caution": "The crystal's structure or ground state is in some doubt; see the notes after the results.", "values": {"filled_shells": {"La 5d": {"electrons_per_atom": 2.2, "centre_eV": -2.61, "lower_mark_eV": -5.9, "upper_mark_eV": -0.9}, "La 4f": {"electrons_per_atom": 0.2, "centre_eV": -1.61, "lower_mark_eV": -4.6, "upper_mark_eV": -0.3}, "Au 5d": {"electrons_per_atom": 9.7, "centre_eV": -4.57, "lower_mark_eV": -4.8, "upper_mark_eV": -4.1}, "Sn 5s": {"electrons_per_atom": 1.5, "centre_eV": -7.31, "lower_mark_eV": -7.8, "upper_mark_eV": -5.0}, "Sn 5p": {"electrons_per_atom": 3.4, "centre_eV": -1.78, "lower_mark_eV": -4.2, "upper_mark_eV": -0.8}}, "states_at_the_fermi_level_per_eV_per_atom": 0.14, "mean_states_per_eV_per_atom_in_ranges_from_the_fermi_level": {"−1.5 to 0 eV": 0.49, "−0.3 to 0 eV": 0.14, "0 to 0.3 eV": 0.3, "0 to 1.5 eV": 1.03}, "shares_at_the_fermi_level_percent": {"La 5d": 41, "Sn 5p": 18, "Ca 3d": 13, "La 4f": 9, "Au 5d": 2, "Sn 5s": 1, "the rest": 18}, "states_at_the_fermi_level_per_eV_per_atom_of_its_element": {"Ca 3d": 0.071, "La 5d": 0.23, "La 4f": 0.048, "Au 5d": 0.01, "Sn 5s": 0.004, "Sn 5p": 0.1}}, "structure": {"cell": {"a": 7.637}, "sites": [["Ca", "4a", 0, 0, 0], ["La", "4b", 0.5, 0.5, 0.5], ["Au", "4c", 0.25, 0.25, 0.25], ["Sn", "4d", 0.75, 0.75, 0.75]], "relaxed_in": "r²SCAN", "starting_structure": "a calculated one from the Alexandria database"}, "ground_state": {"method": "r²SCAN", "program": "our DFT code", "energy_above_hull_meV_per_atom": 37, "magnetic_order": "none"}, "notes_on_the_results": {"notes": ["Within 1.5 eV of the Fermi level the density of states, per eV and atom and averaged over about 0.1 eV, is highest (2.62) at the upper end of that range. Within 1.5 eV of the Fermi level it is lowest (0.085) at −0.05 eV.", "The remaining notes are on the crystal's structure and ground state.", "The ground state's bands, in r²SCAN, touch or overlap only slightly, and that functional can close a real gap."]}, "run_times": {"this_property": ["Our DFT code, r²SCAN single point with density of states, 2 runs (4 atoms, 8×8×8 k-mesh, 15×15×15 k-mesh for the density of states): 21 to 33 s each on 4 vCPUs.", "Of these, the runs added for the analysis of the shells (methods run: r²SCAN) used 2.2 vCPU-minutes.", "Of these, the runs added for the analysis of the Fermi level (methods run: r²SCAN) used 84 vCPU-seconds.", "A calculation may also rest on runs that weren't added for it."]}}